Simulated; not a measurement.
{"formula": "Ag2GeTe3", "space_group": "Imm2", "property": "band gap", "method": {"name": "HSE06, without phonons or spin–orbit coupling, but for the values that name the coupling", "program": "dft", "known_error": "In our tests HSE06 closed several narrow gaps, of up to 0.3 eV, and an optical one of 0.75 eV. A zero can also be false where the real crystal has a lower symmetry."}, "notes": ["The calculation keeps the crystal's symmetry, so it could miss a gap that needs orbitals or charges to order, or atoms to pair.", "The remaining notes are on the crystal's structure and ground state.", "r²SCAN+rVV10 puts Cu's and Ag's filled d levels too high, so such a compound's gap is typically 0.6 to 1.1 eV too narrow, and can close."], "caution": "The crystal's structure or ground state is in some doubt; see the notes after the results.", "values": {"band_gap_eV": 0.0, "band_gap_with_spin_orbit_eV": 0.0}, "measured": ["Measured on Ag2GeTe3 (phase not stated): band gap 0.25 eV (electrical).", "Measured on Ag2GeTe3 (phase not stated): band gap 0.25 eV (existence of the compound disputed).", "Measured on Ag2GeTe3 (phase not stated): band gap 0.25 eV (thermal gap, transport)."], "structure": {"cell": {"a": 4.441, "b": 13.141, "c": 6.329}, "sites": [["Ag", "4d", 0, 0.3372, 0], ["Ge", "2a", 0, 0, 0.0272], ["Te", "2b", 0, 0.5, 0.2775], ["Te", "4d", 0, 0.1644, 0.2483]], "relaxed_in": "r²SCAN+rVV10", "starting_structure": "a calculated one, made by putting other elements into a structure from the Materials Project or the Crystallography Open Database and relaxing it with the learned potential PET-OMat"}, "ground_state": {"method": "r²SCAN+rVV10", "program": "dft", "energy_above_hull_meV_per_atom": 21, "band_gap_eV": 0.0, "band_gap_with_spin_orbit_eV": 0.0, "magnetic_order": "none"}, "notes_on_the_results": {"notes": ["The valence and conduction bands overlap, by at least 0.23 eV.", "When HSE06 is made self-consistent with spin–orbit coupling, any gap is still under 0.05 eV.", "The remaining notes are on the crystal's structure and ground state.", "Another structure of this formula, one from our own calculations in space group Cc, lies 8 meV per atom below the crystal."]}, "run_times": {"this_property": ["HSE06 single point with band energies (6 atoms, 72 k-points, bands at 9 k-points): 90 s on 16 vCPUs (AMD EPYC).", "HSE06 single point (6 atoms, 72 k-points): 40 s on 16 vCPUs (Intel Xeon).", "HSE06+SOC single point with band energies (6 atoms, 72 k-points, bands at 2 k-points): 7.5 min on 16 vCPUs (AMD EPYC).", "Together these used 2.6 vCPU-hours."]}}